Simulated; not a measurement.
{"material": "amorphous Zr₄₇Al₂₉Ta₂₄ oxide", "nominal_atomic_percent": {"Al": 9.75, "O": 66.39, "Ta": 8.07, "Zr": 15.8}, "how_its_cells_were_made": "The learned potential PET-MAD-S 1.6 cooled 6 melts of about 101 atoms (starting temperature 3500 to 4300 K) at 77 to 94 K/ps, with its pressure corrected to DFT's, to 45% of their starting temperature, and then to 300 K in a few ps. VASP, in r²SCAN+rVV10 without spin, then relaxed each glass's atoms and volume at 0 K. Springs kept the hot anions from pairing. So fast a quench leaves more disorder than a real glass has, and the composition may really crystallise or unmix.", "cell": "Number 2 of 6. One cell's values scatter about the glass's.", "atoms_in_the_cell": {"Al": 10, "O": 67, "Ta": 8, "Zr": 16}, "structure": {"method": "A learned potential's quench, last relaxed in r²SCAN+rVV10 by our DFT code.", "cubic_cell_side_angstrom": 10.839, "positions_angstrom": {"Al": [[6.51, 8.88, 8.37], [1.66, 2.35, 0.98], [9.52, 8.28, 9.1], [10.6, 1.43, 3.55], [5.23, 4.67, 5.66], [0.5, 0.59, 9.48], [4.96, 7.53, 10.64], [7.24, 6.17, 6.92], [0.97, 0.57, 6.19], [8.44, 3.21, 2.7]], "O": [[0.15, 8.42, 8.06], [7.95, 9.67, 5.12], [9.55, 8.86, 10.81], [2.83, 1.15, 1.41], [0.01, 5.68, 6.26], [6.34, 1.25, 2.33], [8.43, 6.21, 1.24], [10.24, 10.71, 6.16], [8.49, 7.0, 6.03], [3.63, 9.02, 7.8], [6.13, 7.49, 7.38], [2.36, 10.5, 5.65], [7.09, 7.17, 3.62], [9.33, 6.61, 9.61], [8.46, 3.14, 0.9], [6.0, 9.55, 3.21], [5.92, 10.41, 7.7], [6.21, 8.64, 10.07], [5.18, 0.48, 5.06], [0.74, 1.85, 4.96], [1.05, 7.07, 10.34], [7.31, 5.14, 8.39], [9.69, 0.45, 8.9], [8.85, 1.65, 3.45], [7.58, 1.45, 8.35], [5.63, 7.71, 1.45], [1.96, 3.55, 7.07], [4.39, 5.94, 2.65], [2.2, 6.84, 7.68], [4.61, 8.76, 5.46], [5.69, 3.04, 7.73], [3.44, 8.42, 10.78], [3.63, 3.85, 9.58], [7.63, 1.44, 5.88], [8.25, 9.05, 8.16], [10.52, 4.92, 0.72], [8.93, 3.33, 9.17], [7.06, 4.2, 3.04], [1.54, 10.12, 10.11], [0.4, 2.45, 2.23], [4.63, 3.36, 1.81], [8.22, 10.22, 2.12], [3.02, 8.81, 2.89], [4.11, 1.19, 9.83], [6.75, 0.47, 10.55], [2.19, 3.98, 1.51], [4.84, 6.34, 5.09], [0.77, 6.47, 2.58], [3.98, 1.24, 7.4], [4.36, 3.64, 4.58], [1.26, 2.12, 10.12], [4.52, 6.43, 9.39], [1.77, 4.42, 3.98], [10.54, 8.27, 5.1], [9.72, 3.22, 6.5], [4.65, 5.18, 7.28], [9.68, 8.18, 2.78], [2.1, 7.49, 5.18], [0.84, 8.87, 1.47], [6.34, 5.28, 10.81], [9.82, 4.16, 3.49], [1.3, 0.93, 7.88], [4.68, 10.41, 1.07], [6.97, 4.68, 5.94], [6.06, 2.81, 10.1], [0.16, 10.58, 3.12], [10.15, 0.69, 0.47]], "Ta": [[5.6, 1.35, 8.64], [0.71, 7.31, 6.5], [5.26, 4.6, 9.15], [9.97, 10.01, 1.54], [8.56, 8.03, 4.47], [4.11, 10.44, 6.3], [3.59, 4.3, 3.01], [0.46, 4.54, 2.4]], "Zr": [[2.73, 9.95, 1.1], [8.48, 1.67, 10.27], [2.62, 2.4, 8.53], [8.59, 0.02, 7.07], [6.96, 0.48, 4.06], [0.61, 3.79, 5.72], [10.44, 7.02, 0.8], [6.67, 5.78, 2.02], [1.05, 8.33, 3.51], [8.42, 4.95, 10.29], [6.48, 9.68, 1.14], [7.92, 3.21, 7.18], [4.83, 7.94, 3.6], [5.04, 1.67, 0.87], [2.1, 8.28, 9.24], [4.1, 7.18, 6.84]]}}, "density": {"method": "The volume that VASP's r²SCAN+rVV10 gave after the learned potential's quench.", "known_error": "It was 4% from the measured density (root mean square) in 45 oxide glasses and dense films.", "g_per_cm3": 5.54}, "thermal_conductivity": {"method": "Calculated by the harmonic theory of Allen and Feldman, in r²SCAN+rVV10 without spin, by our plane-wave PAW DFT code. That relaxed the cell's atoms again at its volume, to 0.003 eV/Å, and found its force constants by perturbation theory, at 500 eV and Γ. They were interpolated to 4×4×4 wavevectors, with the long-ranged forces of the Born charges. A mode's diffusivity sums its couplings to the others by the heat flux, and we gave that sum's delta function a Gaussian's standard deviation of 1.2 meV, which is four spacings of the lower half of the modes. The modes have Bose–Einstein statistics, and the structure is frozen at every temperature. Anharmonicity, the long free paths of sound waves, any electrons' heat and a film's interfaces are left out.", "known_error": "It usually reads low, and it failed its check on films. For about 55 bulk oxide glasses at room temperature, it gave a median 0.8 of the measured value, and 0.65 to 1.1 for eight in ten. About a quarter of those were measured as diffusivities, which we multiplied by our own heat capacities. For 19 oxide and nitride films the median was 0.8 too, but that range was 0.5 to 1.6, and it predicted the changes between one laboratory's films no better than assuming none. In–Zn and In–Ga–Zn oxides read 0.45 to 0.75, and no oxide of Hf or Zr could be checked. Other temperatures are nearly unchecked, and the cold values can be much lower still, as Si₃N₄'s was at 100 K.", "at_300_k_w_per_m_k": 0.861, "along_x_y_and_z_at_300_k_w_per_m_k": [0.889, 0.835, 0.857], "by_temperature_w_per_m_k": {"100 K": 0.394, "150 K": 0.565, "200 K": 0.694, "250 K": 0.79, "300 K": 0.861, "400 K": 0.953, "500 K": 1.01, "600 K": 1.04}}, "dielectric_response": {"method": "Perturbation theory in r²SCAN+rVV10 by our DFT code, on a shifted 2×2×2 mesh, with the ions' part from the harmonic modes at Γ. One soft mode can dominate that part in a cell.", "known_error": "These weren't themselves checked against measurements. In 356 oxide cells both constants were a median 2% above those of a method in VASP, whose static constant erred by about 25% against measured oxides. That one was 1.6 to 1.8 times too high for five of nine films with much La or Zr, and only 0.4 to 0.6 of the four highest measured constants, those of Nb₂O₅, SrTa₂O₆, LaLuO₃ and a bismuth borate.", "electronic_dielectric_constant": 4.03, "static_dielectric_constant": 18.0, "mean_born_charges_e": {"Al": 3.04, "O": -2.32, "Ta": 5.45, "Zr": 5.09}}, "run_times": ["r²SCAN+rVV10 relaxation, perturbation theory with a field and Allen–Feldman sums in our DFT code (101 atoms): 547 s on 16 vCPUs (AMD EPYC)."]}